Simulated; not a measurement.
{"formula": "Hf9Mo4Si", "space_group": "P6_3/mmc", "property": "surface energy and work function", "of": {"face": "(0 0 0 1)", "termination": "half a plane of Mo, with 3 Hf at 0.39 Å beneath it as cut"}, "method": {"name": "r²SCAN on a slab", "program": "dft", "known_error": "In our r²SCAN tests, work functions were 0.2 eV too low on average and up to 0.7 (37 faces of 16 crystals), and five elements' mean surface energies within 21% of measurement; compounds' are untested."}, "notes": ["The surface stress is rough: in our test on one face of a metal, it went from 0.8 to 1.9 N/m with the mesh and the thickness.", "The cut leaves half of one plane on each side, and a face that ends in a whole plane can have very different values.", "The cut breaks 27.9 Hf–Hf (3.06 to 3.23 Å), 13.9 Hf–Mo (2.87 to 2.98 Å) and 4.6 Mo–Mo (2.71 Å) bonds per nm², for the two new faces together.", "The slab is bare and stoichiometric. A learned potential (PET-OMat) chose its cut and starting positions, from which r²SCAN relaxed it. A reconstruction may have been missed, and no other thickness was tried.", "The values leave out spin–orbit coupling."], "values": {"surface_energy_J_per_m2": 2.55, "work_function_eV": 3.27, "tensile_surface_stress_averaged_over_directions_N_per_m": 1.9, "outer_atoms_move_out_from_slab_middle_A": {"Mo": -0.26}}, "structure": {"cell": {"a": 8.631, "c": 8.659}, "sites": [["Hf", "6h", 0.5379, 0.0758, 0.25], ["Hf", "12k", 0.1976, 0.3952, 0.045], ["Mo", "2a", 0, 0, 0], ["Mo", "6h", 0.8905, 0.781, 0.25], ["Si", "2c", "1/3", "2/3", 0.25]], "relaxed_in": "r²SCAN", "starting_structure": "a calculated one from the Materials Project", "slab": {"atoms": 112, "thickness_A": 17.3, "surface_cell": {"a": 8.63, "b": 14.95, "gamma": 90.0}}}, "ground_state": {"method": "r²SCAN", "program": "dft", "energy_above_hull_meV_per_atom": 9, "magnetic_order": "none"}, "notes_on_the_results": {"notes": ["Another cut of this face gives 2.55 J/m², as the mean of its two sides."]}, "run_times": {"this_property": ["The learned potential PET-OMat, first guess at the structure, which DFT may not use (28 atoms): 10 s on 4 vCPUs (AMD EPYC).", "The learned potential PET-OMat, screening and relaxations of candidate slabs, 3 runs (at most 112 atoms): from 1.8 min (1 face) to 4.6 min (11 faces) on 16 vCPUs (AMD EPYC), summing to 9.2 min.", "r²SCAN relaxation in a fixed cell, 6 runs (cell with vacuum): from 1.9 min (56 atoms, 25 k-points, 6 steps) to 24 min (112 atoms, 15 k-points, 8 steps) on 16 vCPUs, summing to 50 min.", "r²SCAN single point, 12 runs: from 61 s (28 atoms, 441 k-points) to 10 min (56 atoms, 240 k-points) on 16 vCPUs, summing to 48 min.", "Together these used 28 vCPU-hours.", "These runs were for 6 cuts of its faces together."]}}